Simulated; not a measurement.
{"formula": "BiSb7Te12", "space_group": "C2/m", "property": "point defect", "of": {"defect": "Bi on Sb's site", "site": ["Sb", "8j", 0.146, 0.375, 0.1919]}, "method": {"name": "r²SCAN+rVV10 supercell at one k-point, searched from several starting structures in PBEsol, corrected for its size, and set against HSE06's band edges", "program": "VASP 6.6.1, with our DFT code for the band edges and the permittivity, and pydefect 0.10.1 for the correction", "known_error": "This sort of defect wasn't checked systematically, but donors' levels deeper than 0.1 eV were 0.4 eV from measured ones on average, and anion vacancies' 0.6 eV; formation energies were 0.5 eV off for Schottky and Frenkel pairs, nearly all in halides, and a like calculation of neutral oxygen vacancies was 0.8 eV off."}, "notes": ["An electron that might trap itself beside it wasn't sought. Only the nearest neighbours are listed, so longer bonds may be left out.", "The remaining notes are on the crystal's structure and ground state.", "The ground state's band edges weren't searched for again with spin–orbit coupling, so its gap with that may be too wide. The ground state's two gaps alone don't show whether spin–orbit coupling has inverted the bands.", "Without spin–orbit coupling, the gap in r²SCAN+rVV10 of a compound of Pb, Bi or Po can be far wider than the real one, as it is in PbTe and Bi₂Te₃.", "With spin–orbit coupling a gap in r²SCAN+rVV10 is usually too narrow, unless the bands are inverted, so it needn't be nearer the real one than the gap without."], "values": {"host_band_gap_eV": 0.48, "stable_charges": [0], "transition_levels": [], "formation_energy_with_fermi_level_at_valence_band_top_eV": {"0": 0.0}, "formation_energy_with_fermi_level_in_mid_gap_eV": 0.0, "growth_for_these_energies": {"favours_the_defect": "most", "chemical_potentials_from_elements_at_0_K_eV": {"Bi": -0.66, "Sb": -0.34}, "in_equilibrium_with": ["solid BiSb₃Te₆ from the Materials Project"]}}, "structure": {"cell": {"a": 14.898, "b": 17.192, "c": 11.474, "beta": 115.62}, "sites": [["Bi", "4i", 0.1035, 0, 0.8066], ["Sb", "4i", 0.3949, 0, 0.1879], ["Sb", "8j", 0.1004, 0.2498, 0.8055], ["Sb", "8j", 0.146, 0.375, 0.1919], ["Sb", "8j", 0.1477, 0.1257, 0.1908], ["Te", "2a", 0, 0, 0], ["Te", "2b", 0, 0.5, 0], ["Te", "4g", 0, 0.2499, 0], ["Te", "4i", 0.2198, 0, 0.6411], ["Te", "4i", 0.2852, 0, 0.3531], ["Te", "8j", 0.0341, 0.3754, 0.3547], ["Te", "8j", 0.0393, 0.1284, 0.3591], ["Te", "8j", 0.215, 0.2503, 0.6455], ["Te", "8j", 0.2491, 0.3741, -0.0004]], "relaxed_in": "r²SCAN+rVV10", "starting_structure": "an ordered model of a disordered alloy, made by putting other elements into a structure from the Materials Project or the Crystallography Open Database and relaxing it with the learned potential PET-OMat"}, "ground_state": {"method": "r²SCAN+rVV10", "program": "our DFT code", "energy_above_hull_meV_per_atom": 0, "magnetic_order": "none"}, "notes_on_the_results": {"notes": ["Charges from +2 to −2 were calculated, in a supercell of 80 atoms whose images lie 13.7 Å apart. There, at one mean-value k-point, away from Γ, VASP relaxed 17 defect structures with PBEsol, and then, with r²SCAN+rVV10, the best at each charge that the defect held. A relaxation stops, often at its first step in the second functional, once it is predicted to gain under 4 meV more in the first or 8 meV in the second, and that gain is counted. One that runs out of steps may have up to 50 meV left. The size correction (after Kumagai and Oba) uses a static permittivity of 24 to over 200 by axis, from our DFT code's perturbation theory with r²SCAN. That functional gives this crystal a direct gap of only 0.34 eV, so the permittivity is a rough one, from a coarse k-mesh that avoids the points of high symmetry. Of three sites it is on the one that is lowest at a charge of 0, by 0.01 and 0.01 eV in PBEsol. Its other charges were started only there, and on another site its levels may differ. Of the four sites that Sb has, only three were calculated.", "Aligned by the mean electrostatic potential, HSE06's valence-band top lies 0.12 eV below r²SCAN+rVV10's, and its conduction-band bottom 0.05 eV above r²SCAN+rVV10's, whose gap is 0.31 eV with the supercell's settings. These values leave out spin–orbit coupling, which narrows the ground state's gap by 0.14 eV. Unless it is said below, a deep level stays put while those edges move, so its depth changes by that edge's shift.", "The defect is neutral at every Fermi level, with no level in the gap.", "At a charge of 0, it has 6 Te at 3.06 to 3.23 Å, where Sb had 6 Te at 2.99 to 3.19 Å."]}, "run_times": {"this_property": ["Our DFT code, r²SCAN single point (40 atoms, 8 k-points): 31 s on 4 vCPUs (Intel Xeon).", "Our DFT code, r²SCAN single point (40 atoms, 36 k-points): 30 s on 16 vCPUs (AMD EPYC).", "Our DFT code, r²SCAN single point with band energies, 4 runs (40 atoms, 3×3×3 k-mesh): from 37 s (bands at 30 k-points) to 77 s (bands at 59 k-points) on 16 vCPUs (AMD EPYC), summing to 3.2 min.", "Our DFT code, r²SCAN single point with band energies (40 atoms, 18 k-points, bands at 4 k-points): 75 s on 4 vCPUs (Intel Xeon 6975P-C).", "Our DFT code, HSE06 single point with band energies (40 atoms, 4 k-points, bands at 5 k-points): 10 min on 32 vCPUs (AMD EPYC).", "Our DFT code, r²SCAN DFPT permittivity and Born charges with their ground state (40 atoms, 9 k-points): 3.4 min on one H100 GPU.", "Our DFT code, r²SCAN DFPT Γ-point phonons with their ground state (40 atoms, 9 k-points): 11 s on one H100 GPU.", "pydefect, finite-size charge corrections, 12 runs: 3 to 4 s each on 4 vCPUs (AMD EPYC), summing to 41 s.", "Its runs, timed or not, include those on the perfect crystal, and any on an element, but not those behind its hull of competing phases."]}}